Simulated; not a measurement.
{"formula": "K2ZnSn2Se6", "space_group": "P4/ncc", "property": "relaxed structure and ground state", "method": {"name": "LAK", "program": "VASP 6.6.1", "in_general": "The crystal is relaxed with density functional theory in VASP, a plane-wave PAW code, using LAK, a meta-GGA functional, with spin. DFT starts from a learned potential's guess (PET-MAD or PET-OMat) where that lies near the starting structure, and from the starting structure too where the guess goes far. A few collinear magnetic orders are tried wherever a moment survives, and the relaxation keeps the starting symmetry unless such an order lowers it. All this is at 0 K, for perfectly ordered crystals, without zero-point energy, spin–orbit coupling, a Hubbard U or long-range dispersion forces. VASP gives the energies, forces and stresses, and our own optimiser moves the atoms and the cell, with the stress corrected for the finite cutoff."}, "structure": {"origin_choice": 2, "cell": {"a": 8.332, "c": 19.944}, "sites": [["K", "4c", 0.25, 0.25, 0.0275], ["K", "4c", 0.25, 0.25, 0.324], ["Zn", "4b", 0.75, 0.25, 0], ["Sn", "8e", 0.75, 0.25, 0.1614], ["Se", "8f", 0.087, 0.913, 0.25], ["Se", "16g", 0.073, 0.5955, 0.0809]], "relaxed_in": "LAK", "starting_structure": "a measured one from the Crystallography Open Database", "before_relaxation": {"space_group": "P4/ncc", "origin_choice": 2, "cell": {"a": 8.151, "c": 19.57}, "sites": [["K", "4c", 0.25, 0.25, 0.0252], ["K", "4c", 0.25, 0.25, 0.3234], ["Zn", "4b", 0.75, 0.25, 0], ["Sn", "8e", 0.75, 0.25, 0.1617], ["Se", "8f", 0.0853, 0.9147, 0.25], ["Se", "16g", 0.0711, 0.5924, 0.0815]]}}, "values": {"volume_Å3_per_atom": 31.47, "density_g_per_cm3": 4.1, "formation_energy_eV_per_atom": -0.844, "band_gap_eV": 2.06, "least_direct_gap_eV": 2.11, "magnetic_order": "none"}, "measured": ["Measured at an unlisted temperature: a = 8.151 Å and c = 19.570 Å (Zhou et al., Dalton Transactions, 2016; COD 7038846). The relaxed volume is 6.5% larger. In the measured cell, the relaxed fractional coordinates put every atom within 0.05 Å of its measured place."], "notes_on_the_results": {"notes": ["Relaxed K₂ZnSn₂Se₆: space group P4/ncc, 44 atoms in the primitive cell, 31.47 Å³ per atom, 4.10 g/cm³", "Neighbours: K1 has 8 Se (4 at 3.41 and 4 at 3.68 Å). K2 has 8 Se (4 at 3.45 and 4 at 3.54 Å). Zn has 4 Se at 2.54 Å [ZnSe₄ tetrahedron, angles 101 to 114°]. Sn has 4 Se (2 at 2.53 and 2 at 2.61 Å) [SnSe₄ tetrahedron, angles 95 to 118°]. Se1 has 2 Sn at 2.61 Å (85° apart) and 2 K at 3.45 Å. Se2 has 1 Sn at 2.53 Å, 1 Zn at 2.54 Å (Sn–Se–Zn 79°) and 3 K (1 at 3.41, 1 at 3.54 and 1 at 3.68 Å). The shortest Zn–Sn distance is 3.22 Å and Sn–Sn 3.53 Å.", "Formation energy: −0.844 eV per atom, from bcc K (space group Im-3m), hcp Zn (space group P6_3/mmc), grey Sn (space group Fd-3m) and trigonal Se (space group P3_121).", "Magnetism: no moments survive from a start with parallel spins.", "Band gap (LAK): 2.06 eV, indirect, from a point near k = (0.25, 0.25, 0) to Γ. At their nearest, the two edges' k-points lie 0.27 Å⁻¹ apart. The least direct gap is 2.11 eV, at Γ. Here k is in the reciprocal axes of the conventional cell."]}, "run_times": {"this_calculation": ["The learned potential PET-MAD, first guess at the structure, which DFT may not use (44 atoms): 12 s on 4 vCPUs (Intel Xeon).", "VASP, LAK single point, 2 runs (44 atoms): 17 min (9 k-points, spin-polarised, light settings) and 19 min (16 k-points) on 16 vCPUs (AMD EPYC).", "The learned potential PET-OMat, finite-difference Hessian to precondition DFT's relaxation (44 atoms): 9 s on 4 vCPUs (AMD EPYC).", "VASP, LAK relaxation (44 atoms, 9 k-points, 4 steps): 20 min on 16 vCPUs (AMD EPYC).", "VASP, LAK single point with band energies (44 atoms, 8 k-points, bands at 81 k-points): 2.7 h on 16 vCPUs (AMD EPYC).", "Together these used 58 vCPU-hours."]}}